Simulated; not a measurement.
{"formula": "Ti10Sb6P", "space_group": "P-31m", "property": "electric field gradients and quadrupole couplings", "method": {"name": "r²SCAN", "program": "dft", "known_error": "In our tests on 74 crystals, 83 quadrupole couplings of various elements lay typically 10% from the measured ones, and within 25% four times in five, though small ones can be far off."}, "notes": ["The gradients are for atoms at rest. Vzz is the tensor's principal value of largest size. A coupling is the size of eQVzz/h, for the isotope's tabulated quadrupole moment Q (Stone, IAEA, INDC(NDS)-0833, 2021). A site's number counts its element's sites in the structure's order.", "Spin–orbit coupling is left out, which can move the gradients at and beside Sb. In our tests it moved some heavy elements' by next to nothing, and Bi's in Bi₂Se₃ by over half."], "caution": "Some of these results are doubtful; see the notes after them.", "values": {"sites": {"Ti1": {"Vzz_1e21_V_per_m2": -3.74, "asymmetry": 0.0, "isotope": "49Ti", "quadrupole_coupling_size_MHz": 22.3, "highest_NQR_line_MHz": 4.78}, "Ti2": {"Vzz_1e21_V_per_m2": -3.23, "asymmetry": 0.0, "isotope": "49Ti", "quadrupole_coupling_size_MHz": 19.3, "highest_NQR_line_MHz": 4.14}, "Ti3": {"Vzz_1e21_V_per_m2": -1.82, "asymmetry": 0.75, "isotope": "49Ti", "quadrupole_coupling_size_MHz": 10.9, "highest_NQR_line_MHz": 2.19}, "Sb": {"Vzz_1e21_V_per_m2": 11.5, "asymmetry": 0.98, "isotope": "121Sb", "quadrupole_coupling_size_MHz": 151, "highest_NQR_line_MHz": 40.0}, "P": {"Vzz_1e21_V_per_m2": -0.81, "asymmetry": 0.0}}}, "structure": {"cell": {"a": 8.062, "c": 5.465}, "sites": [["Ti", "2c", "1/3", "2/3", 0], ["Ti", "2d", "1/3", "2/3", 0.5], ["Ti", "6k", 0.2496, 0, 0.2573], ["Sb", "6k", 0.392, 0, 0.7476], ["P", "1a", 0, 0, 0]], "relaxed_in": "r²SCAN", "starting_structure": "a guess, made by putting other elements into another crystal's structure, and relaxing or resizing it with learned potentials"}, "ground_state": {"method": "r²SCAN", "program": "dft", "energy_above_hull_meV_per_atom": 0, "magnetic_order": "none"}, "notes_on_the_results": {"notes": ["By Löwdin's projections, Sb's p orbital along the axis of Vzz holds 1.20 electrons, and the two across it 1.29 each on average. These counts move charge from anions to cations, so they compare only between sites with like neighbours, and to about 0.03 electron. In our tests an imbalance of under 0.2 electron followed the gradient poorly.", "At Ti1, Ti2, Ti3 and P, a coarser mesh of k-points may change the gradient by up to a quarter, or by 0.04 × 10²¹ V/m² where it is small.", "Where the asymmetry is near 1, Vzz's sign and axis say little."]}, "run_times": {"this_property": ["r²SCAN single point with electric field gradients, 2 runs (17 atoms): 12 s (324 k-points) and 21 s (768 k-points) on 16 vCPUs (AMD EPYC).", "r²SCAN single point (17 atoms, 324 k-points): 16 s on 16 vCPUs (AMD EPYC).", "Together these used 13 vCPU-minutes."]}}